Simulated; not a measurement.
{"formula": "MgNbNi2", "space_group": "P4/mmm", "property": "Bader charges", "method": {"name": "r²SCAN, with Bader's analysis of the density", "program": "our DFT code", "known_error": "In our tests on over 100 crystals, our DFT code's and VASP's mean charges of an element differed by 0.01 e in the median, and by about 0.3 e at most, in perchlorates, where our DFT code's match a calculation with all the electrons."}, "notes": ["A Bader charge is not an oxidation state: in a salt it's usually smaller, and in an alloy it also counts how the atoms share the space.", "Our own script averages the atoms' charges, and gives any maximum of the density on a bond between two like atoms of a non-metal or metalloid to those atoms.", "Electrons between the atoms, as in an electride, count as an atom's unless the density has a maximum there."], "values": {"mean_charges_e": {"Mg": 1.54, "Nb": 0.87, "Ni": -1.21}, "mean_basin_volumes_Å3": {"Mg": 5.4, "Nb": 14.1, "Ni": 18.0}}, "structure": {"cell": {"a": 2.803, "c": 7.047}, "sites": [["Mg", "1a", 0, 0, 0], ["Nb", "1b", 0, 0, 0.5], ["Ni", "2h", 0.5, 0.5, 0.247]], "relaxed_in": "r²SCAN", "starting_structure": "a calculated one from the Alexandria database"}, "ground_state": {"method": "r²SCAN", "program": "our DFT code", "energy_above_hull_meV_per_atom": 75, "magnetic_order": "none"}, "run_times": {"this_property": ["Our DFT code, r²SCAN single point with Bader charges (4 atoms, 3,888 k-points): 23 s on 4 vCPUs (AMD EPYC)."]}}